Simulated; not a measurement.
{"formula": "C22H22N4NiO4", "space_group": "P-1", "property": "relaxed structure and formation energy", "method": {"name": "r²SCAN+rVV10", "program": "dft", "known_error": "On molecular and organic crystals with hydrogen in our tests, none with a Hubbard U, it put 14 formation energies 0.1 eV per atom below their measured enthalpies, and made volumes 5% too small, on average. Its competing phases and elements may have used any of our builds. Put on one zero, their energies agreed within 0.13 meV per atom in nine of ten, but about one magnetic run in fifty ended in another state."}, "notes": ["The hull is built from a list of measured and predicted phases of these elements, in the same method. Most of those were relaxed by a learned potential and then loosely by DFT, which in a few left the potential's cell as it was.", "In our tests the cohesive energies of 22 transition metals missed by 0.4 eV per atom on average, and a compound carries its elements' errors in proportion.", "The formation energy leaves out zero-point energy, which matters with so much hydrogen.", "The cohesive energy is relative to free atoms, and not to free molecules.", "An organic compound can lie far above the hull and still keep, since its bonds change only over high barriers.", "The groups are judged by their atoms' distances, and leave out bonds to metals.", "A label such as N1 counts that element's sites, in the structure's order.", "The formation energy is relative to N₂ molecules, H₂ molecules, ferromagnetic fcc Ni, graphite and O₂ molecules.", "Our list of phases has no other structure of this formula, so none was compared.", "Without a U, the gap in r²SCAN+rVV10 of a compound with moments on an open d shell can be several times too narrow.", "r²SCAN+rVV10 can choose the wrong magnetic order, or give one to a crystal that really has none."], "caution": "Some of these results are doubtful; see the notes after them.", "values": {"formation_energy_eV_per_atom": -0.152, "energy_above_hull_meV_per_atom": 217, "cohesive_energy_eV_per_atom": 4.99, "band_gap_eV": 1.48, "gap_is_direct": true, "least_direct_gap_eV": 1.48, "density_g_per_cm3": 1.5, "volume_Å3_per_atom": 9.7, "magnetic_order": "ferromagnetic", "kind_of_order_is_decided_in_this_method": false, "net_moment_μB_per_formula_unit": 2.0, "covalent_groups_of_non_metals_per_formula_unit": {"C6H4N2": 2, "C5H7O2": 2}, "dimensions_of_bonding": 0, "is_polar": false, "nearest_neighbours_Å": {"H–C": 1.08, "N–C": 1.16, "C–O": 1.27, "C–C": 1.38, "Ni–O": 2.01}, "neighbours": {"N1": "1 C at 1.16 Å", "N2": "2 C at 1.34 Å (118° apart) and 1 Ni at 2.13 Å", "H1, H2, H3, H4, H5, H6, H7, H8, H9, H10 and H11": "1 C at 1.08 to 1.09 Å", "Ni": "4 O (2 at 2.01 and 2 at 2.02 Å) and 2 N at 2.13 Å [NiO₄N₂ octahedron]", "C1, C8 and C10": "1 H at 1.08 Å and 2 C at 1.38 to 1.41 Å (C–C–C 118 to 125°)", "C2 and C3": "1 O at 1.27 Å and 2 C at 1.40 to 1.51 Å", "C4": "1 N at 1.16 Å and 1 C at 1.42 Å (N–C–C 178°)", "C5 and C7": "3 H at 1.09 Å and 1 C at 1.51 Å", "C6 and C11": "1 H at 1.08 Å, 1 N at 1.34 Å and 1 C at 1.38 to 1.39 Å (N–C–C 123°)", "C9": "3 C (1 at 1.39, 1 at 1.40 and 1 at 1.42 Å)", "O1 and O2": "1 C at 1.27 Å and 1 Ni at 2.01 to 2.02 Å (C–O–Ni 126°)"}, "lowest_mixture_of_other_formulas": [{"formula": "NH3·H2O", "space_group": "Pbca", "share_of_atoms": 0.528, "formation_energy_eV_per_atom": -0.675}, {"formula": "C", "share_of_atoms": 0.406}, {"formula": "CH4", "space_group": "I-43m", "share_of_atoms": 0.047, "formation_energy_eV_per_atom": -0.258, "structure_is_from": "the Materials Project"}, {"formula": "Ni", "share_of_atoms": 0.019}], "energy_above_that_mixture_meV_per_atom": 217}, "structure": {"cell": {"a": 6.054, "b": 9.557, "c": 10.307, "alpha": 63.74, "beta": 85.48, "gamma": 74.19}, "sites": [["N", "2i", 0.0382, 0.6705, 0.5144], ["N", "2i", 0.2571, 0.8066, 0.1525], ["H", "2i", 0.0025, 0.76, 0.7218], ["H", "2i", 0.0967, 0.6334, 0.1756], ["H", "2i", 0.2148, 0.4463, 0.9563], ["H", "2i", 0.2603, 0.0656, 0.5575], ["H", "2i", 0.2542, 0.3815, 0.1446], ["H", "2i", 0.2374, 0.2506, 0.6937], ["H", "2i", 0.2735, 0.8712, 0.5729], ["H", "2i", 0.4516, 0.2842, 0.053], ["H", "2i", 0.4088, 0.4001, 0.3379], ["H", "2i", 0.4848, 0.8997, 0.6642], ["H", "2i", 0.4454, 0.9615, 0.1427], ["Ni", "1a", 0, 0, 0], ["C", "2i", 0.0084, 0.814, 0.7938], ["C", "2i", 0.1312, 0.2224, 0.087], ["C", "2i", 0.1596, 0.9127, 0.7616], ["C", "2i", 0.1974, 0.5699, 0.5805], ["C", "2i", 0.2708, 0.3404, 0.0603], ["C", "2i", 0.2489, 0.6519, 0.2071], ["C", "2i", 0.3028, 0.9366, 0.631], ["C", "2i", 0.3807, 0.2832, 0.7186], ["C", "2i", 0.3877, 0.4433, 0.6662], ["C", "2i", 0.4218, 0.5231, 0.2968], ["C", "2i", 0.4387, 0.837, 0.1901], ["O", "2i", 0.152, 0.164, -0.004], ["O", "2i", 0.1894, 0.9838, 0.8346]], "relaxed_in": "r²SCAN+rVV10", "before_relaxation": {"source": "a measured one from the Crystallography Open Database", "space_group": "P-1", "cell": {"a": 6.279, "b": 9.912, "c": 10.392, "alpha": 64.96, "beta": 86.44, "gamma": 73.33}, "sites": [["N", "2i", 0.0453, 0.6553, 0.5263], ["N", "2i", 0.2667, 0.8092, 0.1456], ["H", "2i", 0.0146, 0.785, 0.7233], ["H", "2i", 0.1407, 0.6418, 0.1716], ["H", "2i", 0.2041, 0.4092, 0.993], ["H", "2i", 0.2265, 0.0584, 0.5581], ["H", "2i", 0.2271, 0.3501, 0.1587], ["H", "2i", 0.2614, 0.2584, 0.6998], ["H", "2i", 0.2793, 0.8827, 0.5885], ["H", "2i", 0.4059, 0.268, 0.0826], ["H", "2i", 0.4229, 0.4376, 0.3164], ["H", "2i", 0.4397, 0.9367, 0.6536], ["H", "2i", 0.4489, 0.9367, 0.1511], ["Ni", "1a", 0, 0, 0], ["C", "2i", 0.0168, 0.8285, 0.7867], ["C", "2i", 0.1161, 0.2085, 0.0995], ["C", "2i", 0.1543, 0.9254, 0.7583], ["C", "2i", 0.1965, 0.5584, 0.5908], ["C", "2i", 0.2506, 0.3191, 0.0818], ["C", "2i", 0.2639, 0.662, 0.1966], ["C", "2i", 0.2871, 0.9533, 0.6277], ["C", "2i", 0.3803, 0.2818, 0.7261], ["C", "2i", 0.3842, 0.4325, 0.6776], ["C", "2i", 0.4319, 0.5387, 0.2838], ["C", "2i", 0.4438, 0.8346, 0.1852], ["O", "2i", 0.1401, 0.1561, 0.0062], ["O", "2i", 0.1764, 0.9943, 0.8317]]}}, "measured": ["Measured at an unlisted temperature: a = 6.279 Å, b = 9.912 Å, c = 10.392 Å, α = 64.96°, β = 86.44° and γ = 73.33° (Zukerman-Schpector et al., Acta Crystallographica C, 2000; COD 2011130). The relaxed volume is 8.2% smaller. In the measured cell, the relaxed fractional coordinates put every atom but H within 0.29 Å of its measured place, and every H within 0.43 Å. A measured place of H is often rough, above all where it was found with X-rays, which hardly see H and put it too near the atom that it is bonded to. One C atom's nearest N in the measured crystal lies at 1.13 Å, and in the relaxed one those two lie 1.16 Å apart. Either the calculation or the measurement may be at fault, since published coordinates are often much less sure than the cell."], "notes_on_the_results": {"notes": ["DFT reaches this structure both by itself and after a learned potential has taken the relaxation's first steps. No distortion of lower symmetry was looked for, except any that an order of spins or orbitals brings, so the crystal may be unstable against one.", "The lowest orders that were compared lie within 1 meV per magnetic atom of each other, so in this method the crystal would order only below about 10 K, if at all, unless other pairs of spins couple more strongly.", "Its volume ends 8% smaller than in the measured structure from which it began. The calculation leaves out thermal and zero-point expansion.", "The strongest bonds, judged by their lengths, form separate NiC₂₂O₄N₄H₂₂ groups, and the shortest contact between those is H–H at 2.36 Å. Between atoms other than H it is C–O at 2.96 Å.", "The magnetic order is undecided, since the lowest states are too close to rank with confidence.", "The band gap is direct, at the zone-boundary point k = (0.5, 0, 0). Both edges of the gap belong to the majority spin. The valence bands are as high at the zone-boundary point k = (0, 0.5, 0.5), to within 0.01 eV. Here k is in the reciprocal axes of the conventional cell."]}, "run_times": {"relaxation_and_ground_state": ["The learned potential PET-OMat, first guess at the structure, which DFT may not use (53 atoms): 38 s on 4 vCPUs (AMD EPYC).", "r²SCAN+rVV10 single point, 16 runs: from 6 s (53 atoms, 12 k-points, light settings) to 31 s (53 atoms, 96 k-points, spin-polarised) on 16 vCPUs, summing to 3.4 min.", "r²SCAN+rVV10 relaxation, 5 runs (spin-polarised): from 15 s (53 atoms, 24 k-points, 2 steps) to 56 s (53 atoms, 16 k-points, 18 steps) on 16 vCPUs (AMD EPYC), summing to 2.9 min.", "r²SCAN+rVV10 single point with band energies, 2 runs (53 atoms, 96 k-points, spin-polarised): 50 s (bands at 52 k-points) and 57 s (bands at 91 k-points) on 16 vCPUs (AMD EPYC).", "Together these used 2.2 vCPU-hours."]}}